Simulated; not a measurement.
{"formula": "Cs2NaGaF6", "space_group": "R-3m", "property": "orbital make-up of the electronic states", "method": {"name": "r²SCAN, with Löwdin's projections of the states", "program": "our DFT code", "known_error": "In our tests on 61 crystals, our DFT code and VASP agreed within 0.05 eV on a centre and 1 point on a share nine times in ten, but another choice of orbitals often changes a share by 10 to 60% of itself, and typically moves a centre by 0.1 eV, or by 0.3 for an early metal's d and 0.7 for a metal's p."}, "notes": ["Our DFT code projects the states on free atoms' orbitals, made orthogonal by Löwdin's method, and our own script averages over energy, so counts and shares are approximate.", "A shell's centre is the mean energy of the middle 80% of its filled states, over all its element's atoms, and its marks are the means around their 10% and 90% points. Its count includes its share of the bonds, so a formally empty shell has one too.", "What a shell has below the lowest energy that is counted, as in the 2s bands of N, O and F, is left out, so its count can be short.", "Energies are from the valence-band top, and states are counted down to −12 eV, or −17 for Cs 5p and Ga 4s. A shell may have gaps between its marks, so its centre is a mean and needn't be a level. Weight in a distant band can pull a mark far out, and the centre too.", "The shares of the highest filled and the lowest empty state are means over any states that are degenerate with them. Those within 0.3 eV can differ, since a flatter band nearby can outweigh that state.", "The empty d shell of Cs isn't projected on, so the other atoms' shares take in part of that weight.", "These states are calculated without spin–orbit coupling, which would split Cs 5p.", "The remaining notes are on the crystal's structure and ground state.", "The gap of a halide in r²SCAN is typically 25 to 35% too narrow, by our tests."], "caution": "Some of these results are doubtful; see the notes after them.", "structure": {"cell": {"a": 6.227, "c": 30.17}, "sites": [["Cs", "6c", 0, 0, 0.1278], ["Cs", "6c", 0, 0, 0.2818], ["Na", "6c", 0, 0, 0.403], ["Ga", "3a", 0, 0, 0], ["Ga", "3b", 0, 0, 0.5], ["F", "18h", 0.1411, 0.8589, 0.4621], ["F", "18h", 0.1458, 0.8542, 0.036]], "relaxed_in": "r²SCAN", "starting_structure": "a calculated one from the Materials Project"}, "values": {"filled_shells": {"Cs 5p": {"electrons_per_atom": 5.9, "centre_eV": -4.13, "lower_mark_eV": -4.5, "upper_mark_eV": -2.6}, "Ga 4s": {"electrons_per_atom": 0.4, "centre_eV": -4.27, "lower_mark_eV": -4.7, "upper_mark_eV": -3.8}, "Ga 4p": {"electrons_per_atom": 0.6, "centre_eV": -2.52, "lower_mark_eV": -4.2, "upper_mark_eV": -1.9}, "F 2p": {"electrons_per_atom": 5.7, "centre_eV": -0.9, "lower_mark_eV": -3.0, "upper_mark_eV": -0.1}}, "shares_within_0.3_eV_of_the_valence_band_top_percent": {"F 2p": 97, "the rest": 3}, "shares_within_0.3_eV_of_the_conduction_band_bottom_percent": {"Ga 4s": 15, "F 2p": 7, "the rest": 78}, "shares_of_the_highest_filled_state_percent": {"F 2p": 97, "the rest": 3}, "shares_of_the_lowest_empty_state_percent": {"Ga 4s": 13, "F 2p": 5, "the rest": 81}}, "ground_state": {"method": "r²SCAN", "program": "our DFT code", "energy_above_hull_meV_per_atom": 0, "magnetic_order": "none"}, "notes_on_the_results": {"notes": ["The highest energy at which Cs 5p holds most of the states is −3.67 eV, and the next band begins 1.10 eV above that.", "The rest of the states lies in shells that aren't named, such as most elements' outer s, or in no orbital, as between the atoms. At the conduction-band bottom it is so large that the named shells are a poor description. Most metals' empty p shells aren't projected on, so their neighbours' counts and shares take in part of that weight."]}, "run_times": {"this_property": ["Our DFT code, r²SCAN single point with density of states (20 atoms, 5×5×5 k-mesh, 11×11×11 k-mesh for the density of states): 35 s on 16 vCPUs (AMD EPYC)."]}}